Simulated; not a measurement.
{"formula": "Ni2Si", "space_group": "P6_3/mmc", "property": "electric field gradients and quadrupole couplings", "method": {"name": "r²SCAN", "program": "our DFT code", "known_error": "In our tests on 74 crystals, 83 quadrupole couplings of various elements lay typically 10% from the measured ones, and within 25% four times in five, though small ones can be far off."}, "notes": ["The gradients are for atoms at rest. Vzz is the tensor's principal value of largest size. A coupling is the size of eQVzz/h, for the isotope's tabulated quadrupole moment Q (Stone, IAEA, INDC(NDS)-0833, 2021). A site's number counts its element's sites in the structure's order.", "The remaining notes are on the crystal's structure and ground state.", "A real form can lie above another if it is made at high pressure or temperature. DFT can also misrank two forms, as r²SCAN puts rutile above anatase, and hcp Co above bcc."], "caution": "Some of these results are doubtful; see the notes after them.", "structure": {"cell": {"a": 3.87, "c": 4.926}, "sites": [["Ni", "2a", 0, 0, 0], ["Ni", "2c", "1/3", "2/3", 0.25], ["Si", "2d", "1/3", "2/3", 0.75]], "relaxed_in": "r²SCAN", "starting_structure": "a calculated one from the Materials Project"}, "values": {"sites": {"Ni1": {"Vzz_1e21_V_per_m2": -1.66, "asymmetry": 0.0, "Vzz_axis": "along c (towards a neighbouring Ni)", "isotope": "61Ni", "quadrupole_coupling_size_MHz": 6.5, "highest_NQR_line_MHz": 3.25}, "Ni2": {"Vzz_1e21_V_per_m2": 1.29, "asymmetry": 0.0, "Vzz_axis": "along c (towards a neighbouring Si)", "isotope": "61Ni", "quadrupole_coupling_size_MHz": 5.07, "highest_NQR_line_MHz": 2.54}, "Si": {"Vzz_1e21_V_per_m2": 3.72, "asymmetry": 0.0}}}, "ground_state": {"method": "r²SCAN", "program": "our DFT code", "energy_above_hull_meV_per_atom": 50, "magnetic_order": "none"}, "notes_on_the_results": {"notes": ["By Löwdin's projections, Ni1's d orbitals hold 8.90 electrons, and dxy + dx²−y² − (dxz + dyz)/2 − dz² is +0.03, with z along the axis of Vzz; Ni2's d orbitals hold 8.93 electrons, and dxy + dx²−y² − (dxz + dyz)/2 − dz² is −0.05, with z along the axis of Vzz. These counts move charge from anions to cations, so they compare only between sites with like neighbours, and to about 0.03 electron. A positive imbalance makes Vzz more positive, but uneven p orbitals, which aren't counted, often outweigh it.", "The gradient at Ni1 and Ni2 is less sure than the known error says. In our repeats of gradients over 0.3 × 10²¹ V/m² that passed our other checks, our DFT code's and VASP's sizes differed by over a quarter at 17 of 48 sites of Ni and 12 of 44 of Ir, against 4% of all others.", "At Si, a coarser mesh of k-points may change the gradient by up to a quarter, or by 0.04 × 10²¹ V/m² where it is small.", "The remaining notes are on the crystal's structure and ground state.", "The crystal lies 50 meV per atom above another structure of this formula, a measured one (COD 2310985) in space group Pnma."]}, "run_times": {"this_property": ["Our DFT code, r²SCAN single point with electric field gradients, 2 runs (6 atoms): 13 s (3,757 k-points) and 22 s (7,497 k-points) on 4 vCPUs (AMD EPYC).", "Our DFT code, r²SCAN single point (6 atoms, 1,690 k-points): 9 s on 4 vCPUs (AMD EPYC).", "Together these used 2.9 vCPU-minutes."]}}